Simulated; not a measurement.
{"formula": "SrNiPaS3", "space_group": "Cmcm", "property": "magnetic ground state among collinear orders", "method": {"name": "r²SCAN", "program": "dft", "known_error": "On compounds of Ce, Yb and the actinides in our tests, it told rightly whether a magnet has a net moment or is an antiferromagnet in 29 of 41, and gave moments to 30 of 43 that have no magnetic order. Its competing phases and elements may have used any of our builds. Put on one zero, their energies agreed within 0.13 meV per atom in nine of ten, but about one magnetic run in fifty ended in another state."}, "notes": ["The moments are spins alone, and a site's is that within a sphere whose radius is about 0.4 of its atom's shortest bond.", "The values with spin–orbit coupling rest on a further run, with no atom moved and the spins started along c. All the others leave it out.", "Few compounds of Pa have been made, so a missing competing phase is likelier than usual.", "A partly filled 5f shell has several states in r²SCAN, and a calculation can end in one that is up to 0.1 eV per atom above the lowest, with another gap and another ranking of the magnetic orders.", "The moments on protactinium are the spins alone, without the orbital moment, which opposes the spin and is usually as large or larger. The real moments on protactinium, and their order, may be quite different, or they may vanish.", "r²SCAN puts the filled 5f levels of protactinium too high and the empty ones too low, so the real gap may be much wider than r²SCAN's.", "The ground state's two gaps alone don't show whether spin–orbit coupling has inverted the bands."], "caution": "Some of these results are doubtful; see the notes after them.", "structure": {"cell": {"a": 3.82, "b": 13.068, "c": 10.242}, "sites": [["Sr", "4c", 0, 0.2543, 0.25], ["Ni", "4c", 0, 0.5283, 0.25], ["Pa", "4a", 0, 0, 0], ["S", "4c", 0, 0.9309, 0.25], ["S", "8f", 0, 0.3618, 0.5777]], "relaxed_in": "r²SCAN", "starting_structure": "a calculated one from the Alexandria database"}, "values": {"magnetic_order": "antiferromagnetic", "kind_of_order_is_decided_in_this_method": true, "net_moment_μB_per_formula_unit": 0.0, "site_moments_μB": {"Pa": [0.7, -0.7]}, "with_spin_orbit": {"sizes_of_spin_moments_μB": {"Pa": 0.65}}, "without_it_on_the_same_k_points": {"sizes_of_spin_moments_μB": {"Pa": 0.7}}, "list_of_orders": [{"order": "the ground state's order (spins opposed in none of the Pa–Pa pairs at 3.82 Å, all at 5.12 Å and all at 6.81 Å)", "energy_meV_per_magnetic_atom": -6.1}, {"order": "spins opposed in none of the Pa–Pa pairs at 3.82 Å, half at 5.12 Å and all at 6.81 Å", "energy_meV_per_magnetic_atom": -3.0}, {"order": "spins opposed in none of the Pa–Pa pairs at 3.82 Å, all at 5.12 Å and none at 6.81 Å", "energy_meV_per_magnetic_atom": -2.9}, {"order": "spins opposed in none of the Pa–Pa pairs at 3.82 Å, half at 5.12 Å and none at 6.81 Å", "energy_meV_per_magnetic_atom": -1.6}, {"order": "parallel spins", "energy_meV_per_magnetic_atom": 0}]}, "ground_state": {"method": "r²SCAN", "program": "dft", "energy_above_hull_meV_per_atom": 30}, "notes_on_the_results": {"notes": ["By their coarse meshes of k-points, the list's energies can be several meV off.", "Spins are parallel out to 3.82 Å, and opposed in all of the Pa–Pa pairs at 5.12 Å and in all at 6.39 Å. The spins form alternating (011) layers, 4.0 Å apart. The pairs that S bridges at over 140° are Pa–S–Pa at 5.12 Å (141°), all opposed.", "This is the lowest state found from 11 collinear starts. The list's distances and energies, per Pa, are from rougher runs with fewer k-points, on the structure relaxed from parallel spins. With the full k-points, and relaxed only where that promised a gain, this state lies 6.2 meV per Pa below parallel spins. Relaxing this order promised next to no gain, so its structure is the one to which the parallel start relaxed. The list leaves out further states, from +0.9 up."]}}